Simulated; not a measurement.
{"film": "amorphous InGaZnO₄", "defect": "one H in an oxygen vacancy", "method": "Plane-wave PAW DFT in VASP 6.6.1, with the potentials In_d, Ga_d_GW, Zn, O and H, at 450 eV, in a periodic amorphous cell of about 72 metal atoms, made self-consistent at the one k-point (¼, ¼, ¼). Each run begins with a rough one in PBEsol, which in a charged cell gives a BRMIX warning, as it starts from neutral atoms. Every run is a single point at a structure that r²SCAN relaxed in our DFT code, in a cell that a learned potential had quenched. A defect's structure is a minimum from a search about one site. It needn't be the lowest there, nor its charge the stable one. The cell has one defect for about 100 O, and a uniform background cancels any charge. Its O are matched to the perfect film's by the least movement, which also names any vacant site, and a distance from the defect is from the nearest of that site and its H. r²SCAN and LAK are meta-GGAs, and HSE06 is a screened hybrid. A quadrupole coupling, as NMR sees it, is C_Q = eQV_zz/h, where V_zz is the largest principal value in size of the electric field gradient at the nucleus, with the atoms at rest and no spin. η is that tensor's asymmetry, from 0 to 1, and near 1 the sign of C_Q means little. Q is 2.85783 for ²H, −25.58 for ¹⁷O, 772 for ¹¹⁵In, 107 for ⁷¹Ga and 122 for ⁶⁷Zn, in mb (Pyykkö, Mol. Phys. 116, 1328, 2018), the last good to 8%. The cores are frozen, so their polarisation is left out. The atoms described are any H, any hydroxyl's O, the nearest metal to any H on metal and, where electrons are trapped, the nearby metal or pair of metals whose spheres gain most s electrons in r²SCAN. Beside an H, those must also match the metals that hold the electrons in our DFT code. If that leaves no O or no metal, the most changed one is added, which is that within 4 Å whose 1s level the defect moves most, up or down. In, Ga and Zn count as bonded to O within 2.65, 2.35 and 2.5 Å, and to H within 2.45, 2.2 and 2.25, and H to O within 1.3.", "film's_making": "The film is modelled by 8 cubic, periodic and stoichiometric cells of 168 atoms, with no surface and no hydrogen of their own. A learned potential cooled each from a melt, at 10 K/ps from 1,900 to 700 K, at no pressure. r²SCAN relaxed the cells to zero pressure, though a cube keeps a shear stress of about 1 GPa, and aged them: it put a vacancy (neutral, and +2) or a proton at each O, or a hydride beside each metal atom, relaxed, undid that and relaxed again, and kept any form that was over 0.04 eV lower with no O–O or metal–metal bond. A wider search can still find lower ones. A sputtered or ALD film isn't made so, and its structure may differ.", "known_errors": "Against PySCF's r²SCAN with all electrons in 11 small molecules, the gradients at In, Ga and Zn were on average 10 to 12% too small with the usual potentials, and 2 to 4% with semicore ones, which free the next s and p shells. With either they were about 4% too small at O, and 3% too large at H. In four cells of amorphous InGaZnO₄, semicore potentials raised In's by 10%, Ga's by 9% and Zn's by 4%. No value here is corrected for that. In five defects' cells with the usual potentials, a cutoff of 600 eV or four k-points moved an element's in r²SCAN by under 1% on average. No larger cell was tried, and no second code has repeated a film.", "lab_check": "Against seven measured couplings of Zn, Ga and O in crystalline oxides and hydroxides, r²SCAN's median miss was 20%, which misses our bar of 15%, LAK's 20% and HSE06's 18%. r²SCAN's were 20 to 26% too small at three Ga, 43% at the one Zn, and up to 17% too large at three O. With semicore potentials, which we tried afterwards, its median miss was 18%. We found none at In or H, or in a film.", "series": "Quadrupole couplings: single H atoms in oxygen vacancies in amorphous InGaZnO₄", "cell": {"name": "cell 7, site 114", "atoms_with_no_defect": "In24 Ga24 Zn24 O96", "side_Å": 12.85, "film's_density_g/cm³": 5.84}, "charge": "+1", "hydrogen_is": "H on metal", "metals_about_the_vacant_site_in_the_perfect_film": "InGa2Zn", "atoms_within_4_Å_of_the_defect_or_described_below,_by_their_numbers_in_this_cell,_xyz_in_Å": "the vacant site: -0.54 -0.04 -0.31; H 167: 0.00 0.00 0.00; Zn 55: 0.60 1.07 -1.44; In 0: -0.02 -0.20 1.90; Ga 31: -2.47 0.73 -0.88; O 119: -1.24 2.05 -1.24; O 140: -2.73 0.80 0.93; O 99: -2.82 -1.04 -1.39; O 164: 1.50 2.31 -0.05; O 141: -0.52 -2.26 1.69; O 113: -0.88 -0.21 -3.16; O 92: -0.13 2.07 2.12; O 86: 2.10 0.01 -2.25; O 136: 2.03 -0.03 2.37; Zn 53: -0.32 3.16 0.27; Ga 38: -1.95 -1.69 -2.89; O 159: 2.01 -2.71 -0.44; Zn 61: 0.66 -3.39 0.76; Ga 47: -2.04 2.10 2.09; In 22: 3.03 1.50 1.18; Ga 30: 3.00 -1.42 -1.38; O 74: 3.67 -0.41 0.30; O 118: -0.46 -2.80 -2.82; O 76: -1.39 0.10 3.49; O 98: 1.09 2.42 -2.88; In 10: 0.95 -1.23 -3.75; O 129: -3.78 1.59 -1.93", "about_this_form": ["The film doesn't go back once this defect is undone, so its changes include a lasting rearrangement."], "nuclei": [{"nucleus": "²H of atom 167", "is": "an H on metal", "neighbours_(and_how_many_O_each_metal_has)": "Zn at 1.90 Å (4 O), In at 1.91 Å (4 O); nearest O at 2.70 and 2.75 Å", "C_Q_MHz": {"r²SCAN": 0.046, "LAK": 0.048, "HSE06": 0.049}, "η": {"r²SCAN": 0.1, "LAK": 0.09, "HSE06": 0.1}}, {"nucleus": "¹⁷O of atom 118", "is": "the most changed O within 4 Å", "neighbours_(and_how_many_O_each_metal_has)": "Ga at 1.86 Å (4 O), Zn at 2.03 Å (5 O), In at 2.20 Å (6 O), In at 2.31 Å (6 O)", "from_the_defect_Å": 3.73, "in_the_perfect_film": "Ga at 1.80 Å (4 O), Zn at 2.03 Å (5 O), In at 2.20 Å (6 O), In at 2.37 Å (6 O)", "moved_from_there_Å": 0.35, "in_the_perfect_film_in_r²SCAN": {"C_Q_MHz": -3.53, "η": 0.93}, "C_Q_MHz": {"r²SCAN": -3.57, "LAK": -3.33, "HSE06": -3.74}, "η": {"r²SCAN": 0.67, "LAK": 0.59, "HSE06": 0.72}}, {"nucleus": "⁶⁷Zn of atom 55", "is": "the nearest metal to an H on metal", "neighbours": "O at 2.01, 2.03, 2.06 and 2.09 Å; H at 1.90 Å; nearest metal Zn at 2.86 Å", "from_the_defect_Å": 1.9, "in_the_perfect_film": "O at 1.95, 2.06, 2.11, 2.12, 2.22 and 2.27 Å; nearest metal Zn at 2.96 Å", "moved_from_there_Å": 0.15, "in_the_perfect_film_in_r²SCAN": {"C_Q_MHz": -18.8, "η": 0.51}, "C_Q_MHz": {"r²SCAN": 13.1, "LAK": 13.6, "HSE06": 13.6}, "η": {"r²SCAN": 0.68, "LAK": 0.65, "HSE06": 0.66}}], "other_atoms_within_4_Å": {"columns": "the atom (and its neighbours), its distance from the defect in Å, C_Q in MHz in the perfect film in r²SCAN, the same here in r²SCAN, LAK and HSE06, and η here in r²SCAN", "rows": ["In 0 (4 O and 1 H, was 5 O) 1.91 170 132 131 138 0.57", "Ga 31 (4 O, was 5 O) 2.16 13.4 21.8 22.0 22.4 0.33", "O 119 (InGaZn2) 2.39 3.18 3.65 3.45 3.80 0.45", "O 140 (Ga2Zn) 2.65 4.38 4.34 4.03 4.50 0.79", "O 99 (Ga3) 2.71 4.83 5.86 5.44 6.09 0.20", "O 164 (In2Zn2) 2.75 -2.73 -2.57 -2.43 -2.74 0.79", "O 141 (InGaZn) 2.87 5.18 5.47 5.00 5.71 0.15", "O 113 (In2Ga, was In2GaZn) 2.88 -3.46 -2.34 -2.22 -2.45 0.90", "O 92 (In2GaZn, was In3Ga) 2.97 -4.04 -4.09 -3.96 -4.25 0.50", "O 86 (InGa2Zn) 3.07 -3.03 2.54 2.49 2.56 0.91", "O 136 (In2GaZn) 3.12 2.83 2.73 2.57 2.90 0.62", "Zn 53 (5 O, was 4 O) 3.19 17.4 19.0 19.3 19.1 0.76", "Ga 38 (4 O) 3.37 -26.2 21.9 21.9 23.0 0.27", "O 159 (InGaZn) 3.40 -4.27 4.09 3.77 4.35 0.94", "Zn 61 (4 O) 3.53 23.4 24.7 25.0 25.2 0.89", "Ga 47 (4 O) 3.54 -17.9 -16.1 -16.3 -16.8 0.58", "In 22 (6 O) 3.58 -187 -224 -221 -239 0.49", "Ga 30 (5 O) 3.59 19.4 15.2 15.6 15.9 0.25", "O 74 (In2Ga2) 3.70 1.35 -1.62 -1.55 -1.67 0.73", "O 76 (In3) 3.75 4.79 4.87 4.50 5.16 0.88", "O 98 (InGaZn2) 3.92 1.78 2.02 1.91 2.04 0.72", "In 10 (6 O) 3.94 -212 -187 -185 -196 0.43", "O 129 (InGaZn2) 3.98 -1.31 1.21 1.14 1.30 0.90"]}, "run_times": ["r²SCAN ground state, with core levels and field gradients, in VASP, 2 runs (168 atoms): 541 to 696 s each on 16 vCPUs (AMD EPYC, Intel Xeon).", "LAK ground state, with core levels and field gradients, in VASP (168 atoms): 862 s on 16 vCPUs (AMD EPYC).", "HSE06 ground state, with core levels and field gradients, in VASP (168 atoms): 3,326 s on 16 vCPUs (AMD EPYC)."]}